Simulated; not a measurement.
{"formula": "MoSeS", "space_group": "P-3m1", "property": "Seebeck coefficient against doping and temperature", "of": {"carriers": "electrons"}, "method": {"name": "Boltzmann equation at a constant relaxation time, on r²SCAN's bands with spin–orbit coupling and without rVV10", "program": "The DFT code and BoltzTraP2 26.3.1", "known_error": "In our tests on 18 doped crystals with gaps under 1 eV in r²SCAN, it missed 76 measured coefficients by 24 μV/K in the median, and nine in ten by under 100. Our checks add no k-points between the lines that a note describes, so a value can occasionally be off by several times what they show, above all where many bands cross near an edge, as in a supercell."}, "notes": ["Each mass is that of one parabolic band with as many electrons and the same conductivity or Seebeck coefficient. Those are of the electrons alone, and count the undoped crystal's own among them.", "The values without an axis are for grains of all orientations side by side.", "While one sign of carrier conducts, the coefficient depends on how the relaxation time changes with energy, and not on its length. The second set of values has scattering in proportion to the density of states, which in doped crystals missed measurements by more, nearly always falling short, and sometimes had the wrong sign.", "Doping only moves the Fermi level in the static crystal's bands, which is crude at 10²¹ per cm³. Phonon drag and polarons are left out, and whether the crystal can be so doped or so heated isn't calculated."], "caution": "Some of these results are doubtful; see the notes after them.", "values": {"net_doping_per_cm3": [1e+18, 1e+19, 1e+20, 1e+21], "seebeck_coefficient_microvolt_per_K": {"300 K": [-597, -400, -212, -85], "600 K": [-703, -507, -313, -142], "900 K": [-338, -546, -366, -180]}, "seebeck_coefficient_with_scattering_by_density_of_states_microvolt_per_K": {"300 K": [-541, -343, -156, -24], "600 K": [-621, -432, -237, -73], "900 K": [191, -414, -293, -115]}, "seebeck_coefficient_by_axis_microvolt_per_K": {"a": {"300 K": [-600, -403, -215, -94], "600 K": [-712, -517, -323, -152], "900 K": [-268, -550, -376, -189]}, "c": {"300 K": [-591, -394, -204, -62], "600 K": [-681, -484, -288, -113], "900 K": [-611, -531, -338, -151]}}, "conductivity_over_relaxation_time_1e18_per_ohm_m_s": {"300 K": [0.041, 0.41, 4.0, 35], "600 K": [0.036, 0.36, 3.5, 31], "900 K": [0.076, 0.31, 3.0, 27]}, "conductivity_over_relaxation_time_by_axis_1e18_per_ohm_m_s": {"a": {"300 K": [0.041, 0.41, 4.0, 37], "600 K": [0.038, 0.38, 3.7, 35], "900 K": [0.091, 0.34, 3.3, 31]}, "c": {"300 K": [0.041, 0.41, 4.0, 30], "600 K": [0.032, 0.32, 3.1, 24], "900 K": [0.046, 0.24, 2.3, 19]}}, "undoped_seebeck_coefficient_microvolt_per_K": {"600 K": -205, "900 K": -129}, "undoped_seebeck_coefficient_with_scattering_by_density_of_states_microvolt_per_K": {"600 K": 380, "900 K": 346}, "undoped_seebeck_coefficient_by_axis_microvolt_per_K": {"a": {"600 K": -77, "900 K": -44}, "c": {"600 K": -715, "900 K": -571}}, "undoped_conductivity_over_relaxation_time_1e18_per_ohm_m_s": {"600 K": 0.0026, "900 K": 0.068}, "undoped_conductivity_over_relaxation_time_by_axis_1e18_per_ohm_m_s": {"a": {"600 K": 0.0031, "900 K": 0.086}, "c": {"600 K": 0.0015, "900 K": 0.033}}, "undoped_carriers_of_each_sign_per_cm3": {"600 K": 4.1e+16, "900 K": 1.2e+18}, "fermi_level_above_the_conduction_band_bottom_eV": {"300 K": [-0.11, -0.05, 0.02, 0.14], "600 K": [-0.29, -0.17, -0.05, 0.11], "900 K": [-0.45, -0.32, -0.14, 0.07]}, "conductivity_mass_in_electron_masses": {"300 K": [0.69, 0.69, 0.7, 0.81], "600 K": [0.79, 0.79, 0.8, 0.91], "900 K": [0.94, 0.94, 0.95, 1.0]}, "seebeck_mass_in_electron_masses": {"300 K": [2.2, 2.2, 2.3, 3.0], "600 K": [2.6, 2.6, 2.6, 2.8], "900 K": [2.7, 2.7, 2.7, 2.7]}, "highest_power_factor_over_relaxation_time_1e10_W_per_m_K2_s": {"300 K": 25, "600 K": 63, "900 K": 87}, "doping_at_that_power_factor_per_cm3": {"300 K": 1e+21, "600 K": 9e+20, "900 K": 1e+21}, "seebeck_coefficient_at_that_power_factor_microvolt_per_K": {"300 K": -85, "600 K": -147, "900 K": -180}, "with_a_coefficient_of_at_least_100_microvolt_per_K": {"highest_power_factor_over_relaxation_time_1e10_W_per_m_K2_s": {"300 K": 24}, "doping_at_that_power_factor_per_cm3": {"300 K": 7e+20}, "seebeck_coefficient_at_that_power_factor_microvolt_per_K": {"300 K": -100}}, "gap_of_these_bands_eV": 0.84}, "structure": {"cell": {"a": 3.238, "c": 12.775}, "sites": [["Mo", "2d", "1/3", "2/3", 0.2401], ["Se", "2d", "1/3", "2/3", 0.6276], ["S", "2d", "1/3", "2/3", 0.8791]], "relaxed_in": "r²SCAN+rVV10", "starting_structure": "a calculated one from the Open Quantum Materials Database"}, "ground_state": {"method": "r²SCAN+rVV10", "program": "dft", "energy_above_hull_meV_per_atom": 10, "magnetic_order": "none"}, "notes_on_the_results": {"notes": ["The undoped crystal's own electrons and holes change the coefficient by 10 μV/K or more up to 10¹⁹ per cm³ at 900 K, and the second set's often at heavier doping and lower temperature too. Those values hang on the gap, and on giving electrons and holes the same relaxation time. r²SCAN usually makes a gap too narrow. HSE06 gives these bands a gap of 1.26 eV.", "The bands have a gap of 0.84 eV, against a gap of 0.85 eV without spin–orbit coupling.", "The sums count the calculated bands' states within 1.2 eV of the band edges, with BoltzTraP2's limit on the Fermi function's argument (fd._FD_XMAX) set to 60. For the second set, our script finds the mean squared velocity at each energy in bins of 0.005 meV, on up to eight randomly shifted k-meshes.", "BoltzTraP2 interpolated the bands from 454 k-points that symmetry leaves distinct, and misses further points near the edges by about 1 meV. The crystal's lattice planes lie up to 12.8 Å apart, so each k-point near a band edge was put on a line of 12 across the zone, at right angles to those planes. As a check, the sums were repeated with lines of half as many, and with a Fourier series that is smoother from one line to the next, each time with other random shifts. That changes the given tables of Seebeck coefficients and conductivities by 2% or less, with a coefficient's size taken as at least 86 μV/K and at most 500.", "The undoped values hang on the gap, and the coefficient above all on the assumption that electrons and holes have the same relaxation time. At 600 and 900 K the two sets disagree even in its sign, so the bands alone don't settle it. At 600 K they hold only for a perfect crystal, since a real one's defects can outnumber so few carriers. At 300 K so few carriers cross the gap that they aren't given.", "The highest power factor is sought among the dopings of 10¹⁷ to 10²¹ per cm³ that give the coefficient the carriers' own sign, and leave the Fermi level within 0.5 eV of the gap. At 300 and 900 K it is still rising at one of those limits. At 300 K its coefficient is under 100 μV/K in size, so the carriers' own conduction of heat would leave a poor thermoelectric.", "The remaining notes are on the crystal's structure and ground state.", "At its size, the gap in r²SCAN+rVV10 is typically 20 to 40% too narrow, by our tests, and can be under half the real one."]}, "run_times": {"this_property": ["r²SCAN single point, 2 runs (6 atoms): 5 s (98 k-points) and 9 s (432 k-points) on 4 vCPUs.", "r²SCAN single point with band energies, 3 runs (6 atoms, 225 k-points): from 5 s (bands at 21 k-points) to 13 s (bands at 179 k-points) on 4 vCPUs (AMD EPYC), summing to 26 s.", "r²SCAN+SOC single point with band energies, 2 runs (6 atoms, 225 k-points): 9 s (bands at 50 k-points) and 16 s (bands at 146 k-points) on 16 vCPUs (AMD EPYC).", "r²SCAN+SOC single point with band energies, 2 runs (6 atoms, 225 k-points, bands at 152 k-points): 78 s to 1.7 min each on 4 vCPUs (Intel Xeon).", "BoltzTraP2, band interpolation and Boltzmann transport, 3 runs (6 atoms, 7 bands): from 16 s (232 irreducible k-points) to 21 s (454 irreducible k-points) on 4 vCPUs (AMD EPYC), summing to 57 s.", "Together these used 25 vCPU-minutes."]}}